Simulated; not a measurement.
{"formula": "Ca2Ru2Al", "space_group": "Immm", "property": "plasma frequency and Fermi velocity", "method": {"name": "r²SCAN", "program": "The DFT code and BoltzTraP2 26.3.1", "known_error": "In our tests on 28 metals, its plasma frequencies missed the measured ones by 13% in the median and were mostly too high, most of all in the magnets Fe and FeSn, at 1.7 and 2.6 times the measured."}, "notes": ["BoltzTraP2 interpolated the bands from 308 irreducible k-points. The sums over the Fermi surface are at 300 K, without spin–orbit coupling. The plasma frequency is Drude's, unscreened. All electrons are taken to have one mean free path λ, which isn't calculated. Correlations that make electrons heavier are left out."], "structure": {"cell": {"a": 4.305, "b": 5.116, "c": 9.482}, "sites": [["Ca", "4i", 0, 0, 0.3009], ["Ru", "4g", 0, 0.2664, 0], ["Al", "2b", 0, 0.5, 0.5]], "relaxed_in": "r²SCAN", "starting_structure": "a calculated one from the Alexandria database"}, "values": {"plasma_frequency_eV": 4.6, "rms_fermi_velocity_1e5_m_per_s": 6.34, "resistivity_times_mean_free_path_1e-16_ohm_m2": 15.6, "lowest_plasma_frequency_eV": 2.1, "highest_plasma_frequency_eV": 6.23, "resistivity_times_mean_free_path_along_best_axis_1e-16_ohm_m2": 9.23, "resistivity_times_mean_free_path_along_worst_axis_1e-16_ohm_m2": 53.6}, "ground_state": {"method": "r²SCAN", "program": "dft", "energy_above_hull_meV_per_atom": 89, "magnetic_order": "none"}, "notes_on_the_results": {"notes": ["The plasma frequency is 6.23 eV along b, 4.50 along a and 2.10 along c, with a root mean square of 4.60. On their own k-mesh, these sums have 0.42 states per eV and atom at the Fermi level.", "The resistivity times λ is 9.23 × 10⁻¹⁶ Ω m² along b, 15.4 along a and 53.6 along c, with a harmonic mean of 15.6."]}, "run_times": {"this_property": ["r²SCAN single point with band energies, 3 runs (5 atoms, 432 k-points): from 19 s (bands at 132 k-points) to 29 s (bands at 320 k-points) on 4 vCPUs, summing to 74 s.", "BoltzTraP2, band interpolation and Boltzmann transport, 2 runs (5 atoms, 5 bands): 6 s (308 irreducible k-points) and 7 s (132 irreducible k-points) on 4 vCPUs (Intel Xeon).", "Together these used 5.8 vCPU-minutes."]}}